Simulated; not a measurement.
{"formula": "LuVO4", "space_group": "Cmcm", "property": "refractive index and optical absorption", "method": {"name": "r²SCAN by independent particles, moved to HSE06's gap, without excitons, local fields, phonons or spin–orbit coupling", "program": "dft", "known_error": "In our tests on 54 crystals with direct gaps over 1.2 eV, it missed the refractive index measured below the gap by 3% on average, while Abbe numbers were about a quarter too high, and absorption near the edge was often only half the measured."}, "notes": ["r²SCAN puts lutetium's filled 4f level too high, so it may form the valence top here or mix into it, where a real crystal's doesn't.", "The onsets share the error of HSE06's gap. In our tests on 35 oxides of early transition metals to which it gave over 4 eV, HSE06's gap was always wider than the measured one, mostly an edge of absorption, by 1.0 eV on average.", "The remaining notes are on the crystal's structure and ground state.", "In our tests on thirteen oxides of pentavalent V, the gap in r²SCAN was from 13% narrower than the measured one to 30% wider, and more often wider."], "structure": {"cell": {"a": 5.764, "b": 8.593, "c": 6.925}, "sites": [["Lu", "4a", 0, 0, 0], ["V", "4c", 0, 0.3626, 0.25], ["O", "8f", 0, 0.2515, 0.053], ["O", "8g", 0.2439, 0.9746, 0.25]], "relaxed_in": "r²SCAN", "starting_structure": "a calculated one from the Open Quantum Materials Database"}, "values": {"refractive_index_at_long_wavelengths": 1.98, "electronic_permittivity": 3.93, "refractive_index_at_589_nm": 2.03, "refractive_index_at_589_nm_by_polarisation": {"along a": 2.0, "along b": 2.02, "along c": 2.07}, "birefringence_at_long_wavelengths": 0.073, "birefringence_at_589_nm": 0.073, "abbe_number": 28, "onset_of_direct_absorption_at_1_per_μm_eV": 4.89, "onset_above_band_gap_eV": 0.03, "onset_of_direct_absorption_at_10_per_μm_eV": 5.34, "direct_absorption_at_589_nm_per_μm": 0, "efficiency_of_an_ideal_solar_cell_0.5_μm_thick_by_direct_absorption_percent": 0.0}, "ground_state": {"method": "r²SCAN", "program": "dft", "energy_above_hull_meV_per_atom": 77, "magnetic_order": "none"}, "notes_on_the_results": {"notes": ["Every transition is moved up by 1.25 eV, which makes the least direct gap 4.87 eV, as in HSE06. That is also its band gap, to within 0.02 eV.", "The transition across r²SCAN's least direct gap, at Γ, is weak: its Kane energy 2|p|²/m is 0.73 eV, as a mean over polarisations (2.2 along a, 0.00 along b and 0.00 along c). The first transition at that point whose mean Kane energy is 1 eV or more lies 0.68 eV higher.", "Some polarisation reaches 1 per μm at 4.87 eV, and at 5.25 eV all of them do, a spread of 0.39 eV. By axis, it is first reached at 4.87 eV along a, 5.25 eV along b and 5.23 eV along c.", "Up to 12 eV, the mean ε₂, smoothed by 0.1 eV, has peaks of 6.5 at 5.9 eV, 5.2 at 7.5 eV and 5.3 at 9.2 eV.", "The remaining notes are on the crystal's structure and ground state.", "The crystal lies 77 meV per atom above another structure of this formula, a measured one (COD 9013518) in space group I4_1/amd."]}, "run_times": {"this_property": ["HSE06 single point with band energies (12 atoms, 32 k-points, bands at 1 k-point): 16 s on 16 vCPUs (AMD EPYC).", "r²SCAN single point with independent-particle optics, 2 runs (12 atoms, 108 k-points): 13 s (1 k-point for the optics, 42 empty bands) and 2.4 min (57 empty bands, k·p interpolation between the k-points) on 4 vCPUs (AMD EPYC).", "Together these used 15 vCPU-minutes."]}}